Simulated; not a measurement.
{"formula": "Nd6PuO12", "space_group": "R-3", "property": "magnetic ground state among collinear orders", "method": {"name": "r²SCAN", "program": "our DFT code", "known_error": "On compounds of Ce, Yb and the actinides in our tests, it told rightly whether a magnet has a net moment or is an antiferromagnet in 29 of 41, and gave moments to 30 of 43 that have no magnetic order."}, "notes": ["The moments are spins alone, and a site's is that within a sphere whose radius is about 0.4 of its atom's shortest bond.", "A label such as O2 counts that element's sites, in the structure's order.", "The values with spin–orbit coupling rest on a further run, with no atom moved and the spins started along c. All the others leave it out. That run, and the one without it on the same k-points, are VASP's in r²SCAN, since our DFT code can't add it with our PAW files that hold 4f electrons in the core. VASP's hold them there too. A small change in an actinide's spin doesn't show that the coupling matters little.", "Nd is calculated as trivalent, with its 4f electrons held in the core, so their moment and levels are left out. Its PAW file is pslibrary's, regenerated with an added f projector that was set by agreement with VASP.", "A partly filled 5f shell has several states in r²SCAN, and a calculation can end in one that is up to 0.1 eV per atom above the lowest, with another gap and another ranking of the magnetic orders.", "The moments on plutonium are the spins alone, without the orbital moment, which opposes the spin and is usually as large or larger. The real moments on plutonium, and their order, may be quite different, or they may vanish.", "r²SCAN puts the filled 5f levels of plutonium too high and the empty ones too low, so the real gap may be much wider than r²SCAN's, as it was by 1.5 to 2 eV in our tests of three dioxides.", "With spin–orbit coupling a gap in r²SCAN is usually too narrow, so it needn't be nearer the real one than the gap without.", "The ground state's values with spin–orbit coupling are our DFT code's without it, plus the changes that VASP finds in r²SCAN, since our DFT code can't add it with our PAW files that hold 4f electrons in the core."], "caution": "Some of these results are doubtful; see the notes after them.", "values": {"magnetic_order_without_4f_moments": "ferromagnetic", "kind_of_order_is_decided_in_this_method": false, "net_moment_without_4f_moments_μB_per_formula_unit": 2.0, "magnetisation_without_4f_moments_T": 0.078, "site_moments_without_4f_moments_μB": {"Pu": 2.09, "O2": -0.07}, "with_spin_orbit": {"sizes_of_spin_moments_without_4f_moments_μB": {"Pu": 1.92}, "net_spin_moment_without_4f_moments_μB_per_formula_unit": 1.87}, "without_it_on_the_same_k_points": {"sizes_of_spin_moments_without_4f_moments_μB": {"Pu": 2.08}, "net_spin_moment_without_4f_moments_μB_per_formula_unit": 2.0}, "list_of_orders_from_another_structure_or_filling": [{"order": "spins opposed in all of the Pu–Pu pairs at 6.77 Å", "energy_meV_per_magnetic_atom": -0.3}, {"order": "parallel spins", "energy_meV_per_magnetic_atom": 0}, {"order": "spins opposed in 1/3 of the Pu–Pu pairs at 6.77 Å", "energy_meV_per_magnetic_atom": 0.1}]}, "structure": {"cell": {"a": 10.28, "c": 9.793}, "sites": [["Nd", "18f", 0.0433, 0.2547, 0.6435], ["Pu", "3a", 0, 0, 0], ["O", "18f", 0.0353, 0.2245, 0.4018], ["O", "18f", 0.0417, 0.1914, 0.8917]], "relaxed_in": "r²SCAN", "starting_structure": "a calculated one from the Alexandria database"}, "ground_state": {"method": "r²SCAN", "program": "our DFT code", "energy_above_hull_meV_per_atom": 0}, "notes_on_the_results": {"notes": ["By their coarse meshes of k-points, the list's energies can be several meV off.", "The runs in the list of orders had another structure, spin state or filling of the orbitals than the ground state, so their energies don't measure the coupling of its spins.", "The magnetic order is undecided, since the lowest states are too close to rank with confidence. One of them has opposed spins and no net moment, and the values are for another.", "No state is clearly lower than this one, of those found from ten collinear starts. The list's distances and energies, per Pu, are from rougher runs with fewer k-points, on one structure close to the final one. With the two compared states relaxed and with the full k-points, the best other state lies 0.1 meV per Pu lower. That is so slight that parallel spins are shown by convention. In the rougher runs, an opposed order at −0.3 meV per Pu has a gap in r²SCAN that is 0.06 eV wider than parallel spins'.", "Parallel spins gain 255 meV per Pu on leaving the crystal's symmetry, under which the electrons share a degenerate level's orbitals equally. That comes from filling some of those orbitals rather than others, together with the distortion, and mostly from the filling if the atoms hardly move.", "Spin–orbit coupling, which the search of orders leaves out, splits an f shell's levels by itself, so the real crystal may gain nothing by distorting.", "A distortion to a lower symmetry strains the crystal by up to 0.2% and shifts atoms by up to 0.02 Å, which is averaged out in the structure that is given. Before that averaging, Pu has 6 O (2 at 2.07 and 4 at 2.09 Å).", "The ground state's band edges weren't searched for again with spin–orbit coupling, so its gap with that may be too wide."]}}